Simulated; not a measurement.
{"formula": "Ag(AsF6)F", "space_group": "Pnma", "property": "band gap", "method": {"name": "HSE06, without phonons or spin–orbit coupling", "program": "dft", "known_error": "We have no test on such magnets, and in our tests on 44 magnetic insulators of 3d metals HSE06 missed the measured gap by 0.7 eV on average."}, "notes": ["Coordinates of k are in the reciprocal axes of the conventional cell.", "The remaining notes are on the crystal's structure and ground state.", "r²SCAN can choose the wrong magnetic order, or give one to a crystal that really has none."], "values": {"band_gap_eV": 2.93, "gap_type": "indirect", "valence_top_at": "zone-boundary point k = (0.5, 0.5, 0.5)", "conduction_bottom_at": "zone-boundary point k = (0.5, 0, 0)", "least_direct_gap_eV": 3.0, "least_direct_gap_at": "zone-boundary point k = (0.5, 0, 0)", "sizes_of_the_largest_moments_within_atomic_spheres_μB": {"Ag": 0.59}}, "structure": {"cell": {"a": 7.645, "b": 7.052, "c": 9.775}, "sites": [["Ag", "4c", 0.1367, 0.25, 0.2425], ["As", "4c", 0.3053, 0.25, 0.5601], ["F", "4c", 0.0134, 0.25, 0.0164], ["F", "4c", 0.1035, 0.25, 0.6334], ["F", "4c", 0.3899, 0.25, 0.1839], ["F", "8d", 0.1215, 0.5747, 0.1718], ["F", "8d", 0.2397, 0.0771, 0.4412]], "relaxed_in": "r²SCAN", "starting_structure": "a measured one from the Crystallography Open Database"}, "ground_state": {"method": "r²SCAN", "program": "dft", "energy_above_hull_meV_per_atom": 0, "band_gap_eV": 1.06, "magnetic_order": "antiferromagnetic"}, "run_times": {"this_property": ["HSE06 single point with band energies (36 atoms, 3×3×3 k-mesh, bands at 8 k-points, spin-polarised): 2.2 min on 32 vCPUs (AMD EPYC)."]}}